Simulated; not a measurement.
{"formula": "Y2(CN2)3", "space_group": "C2/m", "property": "point defect", "of": {"defect": "interstitial H"}, "method": {"name": "HSE06 supercell at one k-point, with the atoms held where r²SCAN left them after a search in PBEsol, and corrected for its size", "program": "VASP 6.6.1, with our DFT code for the band gap and the permittivities, and pydefect 0.10.1 for the correction", "known_error": "Hydrogen's levels were 0.09 eV from measured ones on average in eight semiconductors, though in wide gaps it came out deep where a shallow state is also seen."}, "notes": ["Charges from +1 to −1 were calculated, in a supercell of 66 atoms whose images lie 10.1 Å apart. There, at one mean-value k-point, away from Γ, VASP relaxed ten defect structures with PBEsol, and then, with r²SCAN, the best at each charge that the defect held. A relaxation stops, often at its first step in the second functional, once it is predicted to gain under 4 meV more in the first or 8 meV in the second, and that gain is counted. One that runs out of steps may have up to 50 meV left. The size correction (after Kumagai and Oba) uses a static permittivity of 7.9 to 15.9 by axis.", "Only its likeliest places were calculated, so a lower one may have been missed. Only the nearest neighbours are listed, so longer bonds may be left out.", "The remaining notes are on the crystal's structure and ground state.", "The gap in r²SCAN is typically 20 to 30% too narrow, by our tests."], "caution": "Some of these results are doubtful; see the notes after them.", "values": {"host_band_gap_eV": 3.57, "stable_charges": [1, -1], "transition_levels": [{"charges": "+1/-1", "above_valence_band_eV": 2.45, "below_conduction_band_eV": 1.12}]}, "structure": {"cell": {"a": 14.299, "b": 3.779, "c": 5.22, "beta": 95.95}, "sites": [["Y", "4i", 0.1342, 0, 0.5704], ["C", "2a", 0, 0, 0], ["C", "4i", 0.3284, 0, 0.9057], ["N", "4i", 0.0118, 0, 0.2354], ["N", "4i", 0.31, 0, 0.6682], ["N", "4i", 0.3434, 0, 0.1377]], "relaxed_in": "r²SCAN", "starting_structure": "a calculated one from the Materials Cloud three-dimensional crystals database, as copied in the data set Massive Atomic Diversity"}, "ground_state": {"method": "r²SCAN", "program": "our DFT code", "energy_above_hull_meV_per_atom": 0, "magnetic_order": "none"}, "notes_on_the_results": {"notes": ["VASP then ran HSE06 on three of the defect's structures and on the perfect cell, with the atoms held. Those are the states that were stable in r²SCAN or might become so, and the hybrid hasn't tested any other charge. The valence-band top is the perfect cell's highest level, moved by r²SCAN's step from its k-point to the true top, and the gap of 3.6 eV is HSE06's by our DFT code.", "As the Fermi level rises through the gap, the defect's charge goes from +1 to −1. (+1/−1) lies 2.45 eV above the valence-band top and 1.12 eV below the conduction-band bottom. It takes more than one electron at once (negative U), and there the charge 0 lies 0.88 eV higher.", "Counting from the valence-band top, the study from r²SCAN's energies, in the same gap, has (+1/−1) at 2.31 eV.", "At a charge of +1, it has 1 N at 1.06 Å. At a charge of −1, it has 2 Y at 2.28 Å and 6 N at 2.56 to 2.67 Å.", "HSE06 often makes so wide a gap too narrow, by a few tenths of an eV or, in the widest, by over 2 eV, so levels may lie further from one edge or both than is given, and one just inside the true gap may be missed."]}, "run_times": {"this_property": ["Our DFT code, r²SCAN single point (11 atoms, 72 k-points): 6 s on 4 vCPUs (Intel Xeon).", "Our DFT code, HSE06 single point with band energies (11 atoms, 72 k-points, bands at 3 k-points): 37 s on 16 vCPUs (AMD EPYC).", "Our DFT code, r²SCAN single point with band energies (11 atoms, 162 k-points, bands at 4 k-points): 8 s on 4 vCPUs (AMD EPYC).", "Our DFT code, r²SCAN DFPT Γ-point phonons, permittivity and Born charges with their ground state (11 atoms, 135 k-points, further k-points of its own for the field's response): 19 s on 16 vCPUs (AMD EPYC).", "pydefect, finite-size charge corrections, 16 runs: 2 to 4 s each on 4 vCPUs, summing to 37 s.", "Its runs, timed or not, include those on the perfect crystal, and the semilocal search for the defect's structures."]}}